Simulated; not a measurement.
{"series": "The intrinsic stacking fault on (1 1 1) in fcc Al(1−x)Mg(x)", "what_changes": "the composition", "about": "These values are gathered from the members' own records, and the series may have further members that aren't given here. A pair of members is compared in the methods that have both. The methods disagree on it if two put it in opposite orders, each by more than any stated margin, and it's otherwise too close to tell if one is within that margin. Signs are counted likewise. A percentage is null where the mean size is within the margin. Agreement between methods doesn't show that they're right.", "quantities": [{"quantity": "the fault's energy, in mJ/m²", "methods_and_checks": ["r²SCAN relaxed a member in the DFT code, with plane waves and PAW, and any other functional is a single point on that structure, scaled to its own volume but for HSE06 and TASK. The changes from the pure host missed their check against six measured alloys, of Cu, Ag, Ni and Ge. All fell, as measured, but five fell too far, and the median error was 91% (19 mJ/m²). In Cu that can take the energy below zero, where the measured ones stay positive. The one semiconductor was GeSi, whose measured change is within its own error. Real alloys needn't be random."], "members": [{"member": "x = 0", "r2SCAN": 160.0, "PBEsol": 127.0, "RPBE": 118.0}, {"member": "x = 0.083", "note": "Its 3 quasirandom cells span 1.2 mJ/m².", "r2SCAN": 157.0, "PBEsol": 126.0, "RPBE": 117.0}, {"member": "x = 0.167", "note": "Its 3 quasirandom cells span 7.6 mJ/m².", "r2SCAN": 115.0, "PBEsol": 99.9, "RPBE": 92.7}], "agreement": {"margin": 3.0, "all methods": {"on_each_member's_sign": {"agree": 3, "disagree": 0}, "on_each_pair's_order": {"agree": 2, "disagree": 0, "too_close_to_tell": 1}}, "PBEsol against r2SCAN": {"on_each_member's_sign": {"agree": 3, "disagree": 0}, "on_each_pair's_order": {"agree": 2, "disagree": 0, "too_close_to_tell": 1}, "mean_difference": -26.4, "mean_absolute_difference_as_percent_of_the_mean_size": 18.3, "mean_absolute_difference_in_changes_between_members_as_percent_of_their_mean_size": 39.8}, "RPBE against r2SCAN": {"on_each_member's_sign": {"agree": 3, "disagree": 0}, "on_each_pair's_order": {"agree": 2, "disagree": 0, "too_close_to_tell": 1}, "mean_difference": -34.8, "mean_absolute_difference_as_percent_of_the_mean_size": 24.1, "mean_absolute_difference_in_changes_between_members_as_percent_of_their_mean_size": 43.8}}}]}